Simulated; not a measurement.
{"formula": "HgZn2S3", "space_group": "Fdd2", "property": "point defect", "of": {"defect": "Li on Hg's site"}, "method": {"name": "DD-RSH-CAM supercell at one k-point, with the atoms held where r²SCAN left them after a search in PBEsol, and corrected for its size", "program": "VASP 6.6.1, with our DFT code for the band gap and the permittivities, and pydefect 0.10.1 for the correction", "known_error": "Four deep acceptors' levels were 0.4 to 1.2 eV deeper than measured."}, "notes": ["Charges from +1 to −1 were calculated, in a supercell of 72 atoms whose images lie 11.1 Å apart. There, at one mean-value k-point, away from Γ, VASP relaxed ten defect structures with PBEsol, and then, with r²SCAN, the best at each charge that the defect held. A relaxation stops, often at its first step in the second functional, once it is predicted to gain under 4 meV more in the first or 8 meV in the second, and that gain is counted. One that runs out of steps may have up to 50 meV left. The size correction (after Kumagai and Oba) uses a static permittivity of 11.5 to 12.2 by axis.", "This Li has no valence electron left to give once the defect's charge is −1, so at +1 the further holes are on the host's atoms. Only the nearest neighbours are listed, so longer bonds may be left out.", "The remaining notes are on the crystal's structure and ground state.", "The gap in r²SCAN is typically 20 to 30% too narrow, by our tests."], "structure": {"cell": {"a": 7.88, "b": 23.652, "c": 11.056}, "sites": [["Hg", "16b", 0.0033, 0.1707, 0], ["Zn", "8a", 0, 0, 0.4993], ["Zn", "8a", 0, 0, 0.9994], ["Zn", "16b", 0.0003, 0.165, 0.4996], ["S", "16b", 0.0012, 0.2584, 0.1338], ["S", "16b", 0.0161, 0.4207, 0.6224], ["S", "16b", 0.0174, 0.0824, 0.617]], "relaxed_in": "r²SCAN", "starting_structure": "a calculated one from the Alexandria database"}, "values": {"host_band_gap_eV": 2.6, "stable_charges": [1, -1], "transition_levels": [{"charges": "+1/-1", "above_valence_band_eV": 0.53, "below_conduction_band_eV": 2.07}]}, "ground_state": {"method": "r²SCAN", "program": "our DFT code", "energy_above_hull_meV_per_atom": 21, "magnetic_order": "none"}, "notes_on_the_results": {"notes": ["VASP then ran DD-RSH-CAM on two of the defect's structures and on the perfect cell, with the atoms held. Those are the states that were stable in r²SCAN or might become so, and the hybrid hasn't tested any other charge. The valence-band top is the perfect cell's highest level, moved by r²SCAN's step from its k-point to the true top, and the gap of 2.6 eV is DD-RSH-CAM's by our DFT code. These values leave out spin–orbit coupling, which hardly changes the ground state's gap. DD-RSH-CAM's share of exact exchange falls from 100% at short range to 16% at long range, which is the inverse of the crystal's electronic permittivity, and is half way between at 0.4 Å.", "As the Fermi level rises through the gap, the defect's charge goes from +1 to −1. (+1/−1) lies 0.53 eV above the valence-band top and 2.07 eV below the conduction-band bottom. It takes more than one electron at once (negative U), and there the charge 0 lies 0.48 eV higher by a hydrogen-like estimate.", "Counting from the valence-band top, the study from r²SCAN's energies, in HSE06's gap of 2.1 eV, has (+1/−1) at 0.14 eV. That puts (+1/−1) 1.96 eV below HSE06's conduction-band bottom.", "At a charge of −1, it has 4 S at 2.41 to 2.45 Å, where Hg had 4 S at 2.55 Å. At a charge of +1, it has 4 S at 2.31 to 2.42 Å, where Hg had 4 S at 2.55 Å, and lies 0.4 Å off the site, and 2 S atoms have moved 1.0 to 1.1 Å off their sites, and two S have formed a bond of 2.13 Å."]}, "run_times": {"this_property": ["Our DFT code, r²SCAN DFPT permittivity and Born charges with their ground state (24 atoms, 48 k-points, further k-points of its own for the field's response): 3.4 min on 16 vCPUs (AMD EPYC).", "Our DFT code, RPA@r²SCAN dielectric matrix at one q-point with its ground state (24 atoms, 2 k-points, 2,149 empty bands, 100 eV screening cutoff): 3.0 min on 16 vCPUs (AMD EPYC).", "Our DFT code, DD-RSH-CAM single point (24 atoms, 32 k-points): 3.4 min on 32 vCPUs (Intel Xeon).", "Our DFT code, r²SCAN single point (24 atoms, 25 k-points): 24 s on 4 vCPUs (AMD EPYC).", "Our DFT code, HSE06 single point (24 atoms, 32 k-points): 2.3 min on 32 vCPUs (AMD EPYC).", "Our DFT code, r²SCAN single point with band energies (24 atoms, 48 k-points, bands at 4 k-points): 37 s on 4 vCPUs (AMD EPYC).", "Our DFT code, r²SCAN DFPT Γ-point phonons, permittivity and Born charges with their ground state (24 atoms, 48 k-points, further k-points of its own for the field's response): 6.1 min on 16 vCPUs (AMD EPYC).", "pydefect, finite-size charge corrections, 11 runs: 2 to 3 s each on 4 vCPUs (AMD EPYC), summing to 26 s.", "Its runs, timed or not, include those on the perfect crystal, and the semilocal search for the defect's structures."]}}